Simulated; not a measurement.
{"formula": "Bi2SnS4", "space_group": "C2/m", "property": "Mössbauer parameters", "of": {"nucleus": "119Sn"}, "method": {"name": "r²SCAN+rVV10", "program": "dft", "known_error": "In our tests its isomer shifts missed 27 measured ones by 0.12 mm/s on average, and its splittings were typically a quarter off, and too large for tin(II)."}, "notes": ["The parameters are for atoms at rest. Velocities are for the γ ray of 23.87 keV. The splitting has the sign of eQVzz, for the excited level's tabulated quadrupole moment Q of −132 mb (Stone, IAEA, INDC(NDS)-0833, 2021).", "The isomer shift is against CaSnO₃ or SnO₂, from the density at the nucleus by a straight line that is fitted to the measured shifts of 27 sites. How well it ranks similar crystals hasn't been tested.", "Spin–orbit coupling is left out, which can move the gradients at and beside Bi and Sn. In our tests it moved some heavy elements' by next to nothing, and Bi's in Bi₂Se₃ by over half.", "The remaining notes are on the crystal's structure and ground state.", "The ground state's two gaps alone don't show whether spin–orbit coupling has inverted the bands.", "Without spin–orbit coupling, the gap in r²SCAN+rVV10 of a compound of Pb, Bi or Po can be far wider than the real one, as it is in PbTe and Bi₂Te₃.", "With spin–orbit coupling a gap in r²SCAN+rVV10 is usually too narrow, unless the bands are inverted, so it needn't be nearer the real one than the gap without."], "caution": "The crystal's structure or ground state is in some doubt; see the notes after the results.", "values": {"sites": {"Sn": {"isomer_shift_mm_per_s": 3.92, "quadrupole_splitting_mm_per_s": -0.38, "Vzz_1e21_V_per_m2": 4.37, "asymmetry": 0.61, "Vzz_axis": "along c"}}}, "structure": {"cell": {"a": 15.126, "b": 4.022, "c": 6.908, "beta": 115.02}, "sites": [["Bi", "4i", 0.2709, 0, 0.2772], ["Sn", "2a", 0, 0, 0], ["S", "4i", 0.127, 0, 0.4519], ["S", "4i", 0.3654, 0, 0.0074]], "relaxed_in": "r²SCAN+rVV10", "starting_structure": "a calculated one from the Alexandria database"}, "ground_state": {"method": "r²SCAN+rVV10", "program": "dft", "energy_above_hull_meV_per_atom": 88, "magnetic_order": "none"}, "notes_on_the_results": {"notes": ["By Löwdin's projections, Sn's valence shell holds 1.89 s and 1.58 p electrons, of which the p orbital along the axis of Vzz holds 0.50 electrons, and the two across it 0.54 each on average. These counts move charge from anions to cations, so they compare only between sites with like neighbours, and to about 0.03 electron. In our tests an imbalance of under 0.2 electron followed the gradient poorly. In a few test crystals an s electron was worth about +3.6 mm/s of shift, and a p electron −0.4.", "The remaining notes are on the crystal's structure and ground state.", "Another structure of this formula, one built by analogy with a form of PbBi₂S₄, in space group Pnma, lies 66 meV per atom below the crystal."]}, "run_times": {"this_property": ["r²SCAN+rVV10 single point with electric field gradients (7 atoms, 192 k-points): 10 s on 4 vCPUs (AMD EPYC).", "r²SCAN+rVV10 single point (7 atoms, 192 k-points): 25 s on 4 vCPUs (Intel Xeon).", "Together these used 2.3 vCPU-minutes."]}}